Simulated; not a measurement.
{"property": "capture of carriers at a defect's level", "host": "wurtzite AlN", "formula": "AlN", "space_group": "P6_3mc", "defect": "C on a site of N next to a vacancy of Al", "symbol": "C_N–v_Al", "level": "(0/-1)", "method": "Every value is calculated by DFT, and not measured, in our plane-wave PAW DFT code. Each is under its method's name: the screened hybrid HSE06; DD-r²SCAN, which is r²SCAN with a share of 1/ε∞ = 0.236 of unscreened exact exchange; the middle-range hybrid HISS; or plain r²SCAN, whose gap is too narrow. The cell has 160 sites, on r²SCAN's lattice, with one mean-value k-point and smooth cutoffs centred on 480 eV (HSE06 and HISS) and 510 eV (DD-r²SCAN and r²SCAN). Each charge's start came from a search of many sites, shapes and spins in r²SCAN and HSE06, on an earlier build. HSE06 relaxed those starts. To find two states that a downhill path joins, one charge's structure is then given the other charge and relaxed. Each method relaxed both states at those spins, and followed each along the line through the minima, with closed shells kept unpolarised. Lower electronic states were searched for at both minima's structures, and not at the other points. The points take a looser SCF tolerance than the default, which moved a test's energy by under 0.2 meV. Where the carrier leaves its orbital on the defect, the difference of the two curves is extended as a straight line. Levels have Kumagai and Oba's correction (Phys. Rev. B 89, 195205), and count from that method's own band edges. The ions beyond the cell are added, as a second vibration that a point charge displaces, to the relaxation energies, Huang–Rhys factors, light, barriers and cross-sections. Cross-sections follow Alkauskas, Yan and Van de Walle (Phys. Rev. B 90, 075202), on each method's anharmonic curves. All take HSE06's electron–phonon coupling with the bands within 26 meV of the edge, uncorrected for the cell's charge, and a point charge's Sommerfeld factor at HSE06's harmonic mean mass. That analysis is by our own code. There is no spin–orbit coupling, dispersion term, vibrational entropy or narrowing of the gap by vibrations.", "lab_check": {"result": "This kind missed most of the marks that were set before it was compared with measurements. Only its levels passed. The figures are HSE06's, mostly for Si, Ge and GaN, and no gate oxide or silicon nitride was checked.", "levels": "Passed in HSE06 and DD-r²SCAN, and missed in the other two. 55 of 57 were found, and missed by 0.13 eV on average (10% of the gap), and by up to 0.67. DD-r²SCAN's missed by 0.13, HISS's by 0.18 and r²SCAN's by 0.28. Differences within a host missed by 0.14 eV, which is 90% of their mean size, though those over 0.2 eV had the right sign in 93% of pairs. The only three in oxides (Ga₂O₃ and ZnO) were all about 0.4 eV too shallow (34 to 71% of their depth). HSE06's gaps of GaN and AlN are 8% too narrow, and the other hybrids' 5 to 16% too wide. Oxides' gaps may be further off.", "relaxation_energies": "Missed. 20 were too large by 0.17 eV on average (53% of the measured mean), as an offset and not a factor, and the other hybrids' were larger still. In GaN about 0.07 eV of that comes from how the measured ones are defined. Changes within a host were good to 28%, and those over 0.1 eV had the right sign in 96% of pairs. Ten phonon energies were 37% too low, largely as they leave out the ions beyond the cell.", "light": "Missed. All 16 energies were too low, by 0.45 eV on average (17%; DD-r²SCAN's missed by 12% and HISS's by 11%) and by up to 1.3 in ZnO, though changes over 0.2 eV within a host all had the right sign. Ten widths in GaN were within 11% on average, but their order was unreliable.", "cross_sections": "Missed badly. 30 of 44 got a value. The 16 that release under three times their relaxation energy were off by a median factor of 10, and by up to 10⁵. The other 14 were off by a median factor of about 6,000, and by up to 10¹⁰ or more, nearly all too low, as were all 7 at attractive centres.", "barriers": "Missed. The cross-sections' own had a value for only 11, which missed by 0.02 eV on average, or as much as their size. Of the 16 classical barriers on the curves, 8 were under 0.1 eV, and the rest were 0.12 to 2.3 eV. So a high barrier or a small cross-section here doesn't show that the real capture is slow."}, "known_error": "A random sample, of 69 levels of 25 defects, was repeated in HSE06 in a cell about twice as large, at one k-point. In gaps over 2 eV the levels moved by 0.3% of the gap on average, the relaxation energies by 1.5% of their mean and the barriers by 5% of theirs. In narrower gaps those were 1.3%, 7% and 27%, the last mostly in a few cases. Cross-sections typically moved under twofold, but at worst by over 10⁵ (in Ge). By the later, fuller set of those repeats, about one in nine distances between the minima, and one in seven Huang–Rhys factors, moved by 10% or more. Searching 26 crossings in all coordinates changed their barriers by about 20% of their mean, and lowered 5 by over 0.1 eV. In a small cell, VASP's HSE06 repeated 172 sums of the two relaxation energies to 0.3% of their mean in the wider gaps, and to 0.5% in the narrower. In one more it ended in another electronic state, and was 55% higher. A barrier that rests on an extended curve is rough. Searching 61 defects again, with three times the random moves, found a lower state at 7 of their 183 stable charges (4%).", "definitions": "Q is the mass-weighted distance along the straight line from the higher charge's minimum (x = 0) to the lower's (x = 1). A charge's relaxation energy is its energy at the other's structure above its own minimum. Its phonon energy is from the cell's curvature along Q about that minimum, and its Huang–Rhys factor counts the phonons in its relaxation. A barrier on the curves is the least classical energy at which the two states meet, with the carrier at its band's edge. Tunnelling or a crossing off the line can make a real activation energy far lower, and a repulsive centre's field adds to it. Marcus's is (released − λ)²/4λ, for the mean relaxation energy λ, where the two are within twofold. A capture is inverted if it releases more than the final charge's relaxation energy. Light's energies are vertical ones, between the level and that band's edge. They're given where they lie in the gap and both charges keep the carrier on the defect, and don't show that it glows. A width is at half height, for a Gaussian. It takes one vibration along the line for all those in the cell, and so is narrower than they would give wherever soft and stiff ones both take part. A cross-section is for direct capture by many phonons alone, into one final structure, and is the coefficient over √(3kT/m), with the density-of-states mass. It leaves out capture through excited or hydrogen-like states, other vibrations, Auger capture and light, so a real one can be far larger. The carrier is taken to be in its band, though many oxides trap holes by themselves. A host's atom between the sites, with an empty site beside it, has sometimes just swung aside by about 1 Å, with its bonds whole. A small v is a vacancy.", "notes_with_values_in_HSE06_unless_they_name_another_method": ["Some of these results are doubtful; see the notes after them."], "band_gap_eV": {"HSE06": 5.59, "DD-r²SCAN": 6.65, "HISS": 6.62, "r²SCAN": 4.91}, "level_above_valence_band_eV": {"HSE06": 4.07, "DD-r²SCAN": 4.49, "HISS": 4.54, "r²SCAN": 3.44}, "distance_between_the_minima_u½Å": {"HSE06": 1.11, "DD-r²SCAN": 1.13, "HISS": 1.14, "r²SCAN": 1.13}, "longest_move_of_an_atom_Å": {"HSE06": 0.09, "DD-r²SCAN": 0.11, "HISS": 0.12, "r²SCAN": 0.11}, "part_of_each_relaxation_energy_from_ions_beyond_the_cell_eV": 0.2, "states": [{"charge": 0, "net_spin_μB": 0, "structure_in_HSE06": "One C lies between the sites, with 2 N at 1.34 to 1.46 Å and 1 Al at 2.10 Å. A 4-fold site of Al is empty, 1.15 Å from the C. A 4-fold site of N is empty, 2.82 Å from the C. The two empty sites are 1.90 Å apart. Of the host's other atoms, these have drawn together: N–Al from 3.08 to 2.20 Å. Of the host's other atoms, these have drawn apart: Al–N from 1.90 to 2.80 Å.", "relaxation_energy_eV": {"HSE06": 0.94, "DD-r²SCAN": 1.02, "HISS": 1.06, "r²SCAN": 0.91}, "phonon_energy_meV": {"HSE06": 73, "DD-r²SCAN": 76, "HISS": 76, "r²SCAN": 70}, "Huang_Rhys_factor": {"HSE06": 12.0, "DD-r²SCAN": 13.0, "HISS": 13.0, "r²SCAN": 12.0}}, {"charge": -1, "net_spin_μB": 1, "structure_in_HSE06": "One C lies between the sites, with 2 N at 1.43 to 1.58 Å and 1 Al at 2.00 Å. A 4-fold site of Al is empty, 1.23 Å from the C. A 4-fold site of N is empty, 2.89 Å from the C. The two empty sites are 1.90 Å apart. Of the host's other atoms, these have drawn together: N–Al from 3.08 to 2.10 Å. Of the host's other atoms, these have drawn apart: Al–N from 1.90 to 2.79 Å.", "relaxation_energy_eV": {"HSE06": 0.89, "DD-r²SCAN": 0.98, "HISS": 1.01, "r²SCAN": 0.87}, "phonon_energy_meV": {"HSE06": 70, "DD-r²SCAN": 72, "HISS": 73, "r²SCAN": 67}, "Huang_Rhys_factor": {"HSE06": 12.0, "DD-r²SCAN": 13.0, "HISS": 13.0, "r²SCAN": 12.0}}], "electron_capture": {"reaction": "C_N–v_Al(0) + e⁻ → C_N–v_Al(-1)", "centre": "neutral", "energy_released_eV": {"HSE06": 1.52, "DD-r²SCAN": 2.16, "HISS": 2.08, "r²SCAN": 1.47}, "barrier_rests_on_an_extended_curve_in": "DD-r²SCAN", "Marcus's_barrier_eV": {"HSE06": 0.1, "DD-r²SCAN": 0.34, "HISS": 0.27, "r²SCAN": 0.09}, "emitted_light_eV": {"HSE06": 0.63, "DD-r²SCAN": 1.18, "HISS": 1.07, "r²SCAN": 0.6}, "its_width_at_0_K_eV": {"DD-r²SCAN": 0.64, "HISS": 0.65}, "absorbed_light_that_frees_the_carrier_eV": {"HSE06": 2.46, "DD-r²SCAN": 3.18, "HISS": 3.14, "r²SCAN": 2.38}, "doubts_on_the_cross_section": "With the coupling at C_N–v_Al(0) instead, HSE06 gives 4.9e-18 cm².", "direct_multiphonon_cross_section_at_300_K_cm²": {"HSE06": 4.3e-16, "DD-r²SCAN": 6e-18, "HISS": 2e-17, "r²SCAN": 5e-16}, "its_range_among_the_hybrids_in_decades": 1.9, "in_HSE06": {"coupling_eV_per_u½Å": 0.049, "coupling_taken_at": "C_N–v_Al(-1)", "Sommerfeld_factor_at_300_K": 1.0, "coefficient_at_300_K_cm³_per_s": 9.1e-09, "cross_section_cm²": {"150 K": 5.3e-16, "450 K": 4.4e-16}, "its_activation_energy_near_300_K_eV": 0.0}}, "hole_capture": {"reaction": "C_N–v_Al(-1) + h⁺ → C_N–v_Al(0)", "centre": "attractive", "energy_released_eV": {"HSE06": 4.07, "DD-r²SCAN": 4.49, "HISS": 4.54, "r²SCAN": 3.44}, "barrier_on_the_curves_eV": {"HSE06": "over 2.5", "DD-r²SCAN": "over 2.5", "HISS": "over 2.5"}, "Marcus's_barrier_eV": {"HSE06": "over 2.5", "DD-r²SCAN": "over 2.5", "HISS": "over 2.5", "r²SCAN": 1.83}, "emitted_light_eV": {"HSE06": 3.13, "DD-r²SCAN": 3.46, "HISS": 3.48, "r²SCAN": 2.53}, "its_width_at_0_K_eV": {"HSE06": 0.64, "DD-r²SCAN": 0.67, "HISS": 0.68, "r²SCAN": 0.62}, "absorbed_light_that_frees_the_carrier_eV": {"HSE06": 4.97, "DD-r²SCAN": 5.46, "HISS": 5.54, "r²SCAN": 4.31}, "doubts_on_the_cross_section": "In HSE06 the capture releases over three times its relaxation energy, where one vibration gives far too little, and other routes usually take over. An attractive centre often captures much faster through its hydrogen-like states.", "direct_multiphonon_cross_section_at_300_K_cm²": {"HSE06": "under 1e-24", "DD-r²SCAN": "under 1e-24", "HISS": "under 1e-24", "r²SCAN": "under 1e-24"}, "in_HSE06": {"coupling_eV_per_u½Å": 0.0005, "coupling_taken_at": "C_N–v_Al(0)", "Sommerfeld_factor_at_300_K": 16.0}}, "agreement_between_methods": {"the_level_lies": {"in the gap's upper half": "HSE06, DD-r²SCAN, HISS and r²SCAN"}, "the_lower_barrier_on_the_curves_is": {"the electron's": "HSE06, DD-r²SCAN, HISS and r²SCAN"}, "the_electron's_capture_is": {"inverted": "HSE06, DD-r²SCAN, HISS and r²SCAN"}, "the_hole's_capture_is": {"inverted": "HSE06, DD-r²SCAN, HISS and r²SCAN"}, "range_of_λ_among_the_hybrids_as_percent_of_its_mean": 12}, "atoms_in_HSE06": {"orbital_that_takes_the_carrier": "By Löwdin's projections at x = 0.5 and one k-point, which can make like atoms differ, it has 54% on C1 (mostly p) and 13% on N1 (mostly p), and 2% on the half of the atoms that is furthest from the defect.", "bonds_and_near_distances_that_change_most_Å_from_0_to_-1": ["N2–N1 2.514 → 2.677", "Al5–N2 2.190 → 2.042", "N2–C1 1.459 → 1.581", "Al4–C1 2.101 → 2.000", "Al6–N1 2.029 → 1.932", "N1–Al1 2.198 → 2.103", "N2–N3 3.060 → 3.150", "N3–N1 3.165 → 3.252", "N1–C1 1.341 → 1.425"], "columns": "atom | place at x = 0, in Å from the defect's middle | move to x = 1, in Å | moments at x = 0 and 1, in μB | Bader charges likewise", "nearest_atoms": ["C1 | 0.21 0.51 -1.16 | 0.03 0.06 -0.05 | 0.00 0.50 | 0.43 -0.14", "N1 | 1.14 0.61 -0.20 | 0.08 -0.02 0.03 | 0.00 0.12 | -1.92 -1.97", "N2 | -1.23 0.67 -1.03 | -0.09 0.00 0.03 | 0.00 0.05 | -1.91 -1.99", "Al1 | 1.36 0.64 1.99 | 0.01 0.00 -0.06 | 0.00 0.01 | 2.16 2.22", "Al2 | -1.58 0.60 2.17 | 0.01 0.00 -0.01 | 0.00 0.00 | 1.72 1.69", "Al3 | -0.12 -2.00 2.13 | 0.00 0.01 -0.01 | 0.00 0.00 | 1.98 1.94", "N3 | -0.10 -2.17 -1.03 | -0.01 -0.07 0.01 | 0.00 0.02 | -2.38 -2.40", "Al4 | 1.22 0.58 -3.00 | -0.02 0.03 0.04 | 0.00 0.04 | 2.45 2.45", "Al5 | -3.08 -0.29 -0.36 | 0.06 0.01 -0.02 | 0.00 0.02 | 2.46 2.47", "Al6 | 2.96 -0.28 -0.29 | -0.02 -0.01 0.01 | 0.00 0.02 | 2.47 2.47"]}, "curves_in_HSE06": {"columns": "x | Q in u½Å | the cell's energy in eV above its own minimum, of C_N–v_Al(0) | of C_N–v_Al(-1). Brackets mark a point that the curve leaves out, as one charge's electrons are changing their state there or before it, and a dash one that wasn't obtained.", "points": ["-1.78 | -1.98 | 2.605 | –", "-1.32 | -1.46 | 1.405 | –", "-0.87 | -0.97 | 0.606 | (2.264)", "-0.43 | -0.47 | 0.144 | 1.384", "0.00 | 0.00 | 0.000 | 0.691", "0.25 | 0.28 | 0.048 | 0.392", "0.50 | 0.55 | 0.190 | 0.176", "0.75 | 0.83 | 0.423 | 0.044", "1.00 | 1.11 | 0.745 | 0.000", "1.45 | 1.60 | 1.530 | 0.144", "1.91 | 2.11 | 2.617 | 0.606", "2.37 | 2.63 | 3.965 | 1.407", "2.85 | 3.16 | 5.607 | 2.609"]}, "host_crystal": {"primitive_cell_Å": ["3.1071 0.0000 0.0000", "-1.5536 2.6908 0.0000", "0.0000 0.0000 4.9789"], "supercell_matrix": [[-4, 0, 0], [1, -2, 2], [2, 5, 0]], "nearest_image_Å": 12.4, "means_over_directions_in_r²SCAN": {"optical_permittivity": 4.24, "static_permittivity": 8.23, "mean_longitudinal_optical_phonon_meV": 113}, "masses_of_one_band_and_valley_in_HSE06": {"electron": {"density_of_states": 0.3, "harmonic_mean": 0.3}, "hole": {"density_of_states": 1.6, "harmonic_mean": 0.64}}}, "notes_on_the_results": {"notes_with_values_in_HSE06_unless_they_name_another_method": ["In C_N–v_Al(0), C has left its site.", "C_N–v_Al(0) is never the lowest charge (a negative U), by at least 0.12 eV: +2 and -2 are equal at 2.63 eV from the valence band's edge.", "The search for starts, in HSE06 or r²SCAN, met a state well under its own lowest C_N–v_Al(0), at this charge or another, in which the host had rearranged further or another defect had formed. That state wasn't taken as a start.", "This C_N–v_Al(-1) lies 1.33 eV above the lowest that was found at that charge, and so is metastable. The level between the two charges' lowest states is at 2.75 eV from the valence band's edge.", "In C_N–v_Al(-1), C has left its site.", "C_N–v_Al(-1) is never the lowest charge (a negative U), by at least 0.24 eV: +2 and -2 are equal at 2.63 eV from the valence band's edge."]}, "run_times": ["HSE06 relaxation and search for lower electronic states in our DFT code, 4 runs (159 atoms): 17 to 59 s each on one H100.", "HSE06 in our DFT code: both charges' relaxations, the points of both curves, and the searches for lower electronic states (159 atoms): 123 s on one H100.", "HSE06 relaxation of the perfect supercell, and band edges in the primitive cell, in our DFT code (160 atoms): 16 s on one H200.", "HSE06 electron–phonon couplings with the band edges in our DFT code (159 atoms): 92 s on one H100.", "DD-r²SCAN in our DFT code: both charges' relaxations, the points of both curves, and the searches for lower electronic states (159 atoms): 135 s on one H100.", "DD-r²SCAN relaxation of the perfect supercell, and band edges in the primitive cell, in our DFT code (160 atoms): 17 s on one H200.", "HISS in our DFT code: both charges' relaxations, the points of both curves, and the searches for lower electronic states (159 atoms): 160 s on one H100.", "HISS relaxation of the perfect supercell, and band edges in the primitive cell, in our DFT code (160 atoms): 34 s on one H200.", "r²SCAN in our DFT code: both charges' relaxations, the points of both curves, and the searches for lower electronic states (159 atoms): 492 s on 32 vCPUs (AMD EPYC 9755).", "r²SCAN relaxation of the perfect supercell, and band edges in the primitive cell, in our DFT code (160 atoms): 12 s on one H200."]}